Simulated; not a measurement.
{"defect": "interstitial O", "place": "7.0 Å into the Si₀.₇₅Ge₀.₂₅ from interface 2, strained Si₀.₇₅Ge₀.₂₅(001) under SiO₂", "stack": "SiO₂ on strained Si₀.₇₅Ge₀.₂₅(001)", "series": ["interstitial O in a stack of SiO₂ on strained Si₀.₇₅Ge₀.₂₅(001), by its depth at interface 2, strained Si₀.₇₅Ge₀.₂₅(001) under SiO₂"], "model": "The clean cell has 208 atoms and is 10.9 × 10.9 Å in the plane. It repeats 18 Å of Si₀.₇₅Ge₀.₂₅ and 12 Å of amorphous SiO₂, with no vacuum. In the plane the Si₀.₇₅Ge₀.₂₅ has r²SCAN's lattice constant of Si (a = 5.444 Å). The alloy is ordered, but its atoms that bond to the film's anions are all Si, and so are those that bear H. Its band edges are those of a 16-atom cell of another order, which in r²SCAN lay within 0.06 eV (about 10% of the gap) of the mean of six random 64-atom ones. The film is one small, fully bonded network of about 2.2 g/cm³, which stands in for the glass. The channel's atoms with one, two and three bonds to O number 2, 5 and 2 at interface 1, and 2, 5 and 0 at interface 2. The cell has the bonds of a model of SiO₂ on Si(001). That is one of 48 networks that were annealed by switching bonds under a model of springs, with six H atoms on chosen sorts of site. The learned potential PET-MAD relaxed the lowest, and r²SCAN chose among eight for a low energy, a clean gap, a small field in the channel and a usual density. The cell was aged until 47 anneals and pushes with PET-MAD proposed nothing that r²SCAN put 0.01 eV lower. r²SCAN then relaxed its atoms and its period. A real interface has many local structures, and this is only one. The disorder of so small a cell leaves a built-in field of about 0.5 V/nm in the film, in HSE06, which shifts its levels with depth. The alloy's order has two planes of pure Si and two of half Ge in turn, which a trend with depth will follow. The three planes beside interface 2 have no Ge.", "method": "Plane-wave PAW DFT in our DFT code, with waves that fade out about a cutoff of 510 eV and end at 561, the one k-point (¼, ¼, ¼) and 0.01 eV of Gaussian smearing. The meta-GGA r²SCAN and the screened hybrid HSE06 each relaxed all the atoms, at a fixed lattice. The learned potential PET-MAD, which knows no charge, relaxed 68 starts near this site and proposed 31 forms. Rough neutral single points, and then the relaxed states' orbitals, suggested which charges could be stable with the Fermi level between about -0.2 and 1.2 eV on HSE06's scale below. No charge past ±4 was tried, nor past ±2 in a cell that differs from the clean one only by an O atom or an added H. r²SCAN relaxed the likeliest forms, and some that were built by rule, with the charge +1, 0 or −2. In each charge that it held, it also relaxed any new form among the lowest two that another learned potential found from those forms and 32 or more distortions. That search had two rounds, whose starts and forms are counted together, repeats included. The second had more and other distortions, and handed up to twice as many forms to r²SCAN. HSE06 relaxed the lowest of them and further starts, with the charge +1 or 0. Each charge's lowest state was then solved again, in every functional, with a free spin and a search for lower electronic states. A charge counts only if it stays at the defect. Its periodic images are removed by this study's own solution of Komsa and Pasquarello's model, with a Gaussian charge and a fitted dipole between layers of calculated permittivity, lined up at the far atoms. As a check, HSE06 relaxed each state again in a cell of twice the area, without that search. A layer's band edges are calculated apart, in the same functional on a k-mesh, and lined up by the potential at its inner atoms. They are the bulk material's, and lack a thin layer's confinement, though a monolayer's are those of the lone sheet. A crystal's have r²SCAN's shift from spin–orbit coupling, which nothing else has, and a glass's lie in the tails of its bands. No energy has vibrations or temperature.", "known_errors": "Against 10 measured levels of dangling bonds at Si and SiC under SiO₂, HSE06 was 0.58 eV off on average (28% of the gap). That failed our check, as it did no better between like cases than predicting no change. On Si its +1/0 levels were on average 0.31 eV too low (28%), and its 0/−1 levels 0.13 eV too high (12%). On SiC those of a C adatom over a second-layer C, which may not be the measured centre, were 2.01 eV too high (62%). Against 46 measured levels of main-group defects in bulk crystals, placed in the middle of such stacks' channels, HSE06 gave a value for 43, and was 0.13 eV off on average (7% of the gap). That missed our marks, but beat predicting no change between like cases. Against 24 measured levels of transition metals placed likewise, HSE06 was 0.18 eV off on average (13% of the gap). That passed our check. Against 9 measured levels in insulators, which are less surely assigned, HSE06 gave a value for 7, and was 0.54 eV off on average (8% of the insulator's calculated gap), mostly too low. That missed our marks, but beat predicting no change between like cases. Against 36 measured valence offsets at insulators, HSE06 was 0.73 eV off on average (36% of their size), mostly too low. That missed our marks, but beat predicting no change between like cases. HSE06's isotropic hyperfine couplings were a median of 22% from 9 measured ones. That missed our marks, but beat predicting no change between like cases. A 4×4 k-mesh moved r²SCAN's formation energies of seven defects by up to 0.03 eV (about 1%) in a stack on Si that is 12 Å wide, and a Si vacancy's by 0.18 eV (about 5%) in one of 11 Å. The search for forms had one round unless the method says two, and it can miss a lower one, above all in a glass. After one round, a harder search put some charge over 0.1 eV lower in r²SCAN in 18 of 70 random defects, by 0.55 eV on average (19% of those formation energies) and up to 1.3. After two, a third round did so in 8 of 50 others, by 0.47 eV on average (23% of those formation energies) and up to 1.0. A state with fewer than two unpaired electrons had our DFT code's light search for lower electronic states, and its standard one lowered none of 180 such states. In 139 defects, VASP's r²SCAN levels on the same structures differed by 0.02 eV on average (0.8% of the first layer's HSE06 gap).", "notes": ["A cell of twice the area moves HSE06's energy of charge 0 by +0.18 eV, so the values aren't converged to better than that.", "None of the other charges that were tried gave HSE06 a deep level in that range. This cell can't show a shallow level."], "conventions": "Edges, levels and orbitals count from each functional's own valence edge of Si₀.₇₅Ge₀.₂₅, where that layer comes nearest to the defect. A formation energy has the Fermi level there, and exchanges atoms with O₂ molecules. Atoms keep their numbers in the clean stack. The near atoms' places count from the defect's centre, with z across the layers. Each is at its periodic image nearest that, so a bond may cross the cell's edge. An IAO charge is an atom's charge in our DFT code's intrinsic atomic orbitals.", "band_edges_eV": {"HSE06": {"Si₀.₇₅Ge₀.₂₅": {"valence": 0.0, "conduction": 0.91}, "amorphous SiO₂": {"valence": -4.41, "conduction": 3.06}}, "HISS": {"Si₀.₇₅Ge₀.₂₅": {"valence": 0.0, "conduction": 1.17}, "amorphous SiO₂": {"valence": -4.93, "conduction": 3.61}}, "TASK": {"Si₀.₇₅Ge₀.₂₅": {"valence": 0.0, "conduction": 0.84}, "amorphous SiO₂": {"valence": -4.17, "conduction": 4.33}}, "r²SCAN": {"Si₀.₇₅Ge₀.₂₅": {"valence": 0.0, "conduction": 0.57}, "amorphous SiO₂": {"valence": -3.79, "conduction": 2.57}}, "G₀W₀ from HSE06, in the bulk crystal, on HSE06's scale, with no like correction to the defect's levels": {"known_error": "G₀W₀'s edges aren't shown to be better than the hybrids'. It has no vertex terms or vibrations, its gap of Si is 1.41 eV, or 26% over the 1.12 measured at room temperature, and a start from r²SCAN made seven crystals' gaps 6 to 15% narrower.", "Si₀.₇₅Ge₀.₂₅": {"valence": -0.55, "conduction": 0.63}}}, "lowest held charges as the Fermi level rises through the gap of Si₀.₇₅Ge₀.₂₅": {"HSE06": ["0"], "HISS": ["0"], "TASK": ["0"], "r²SCAN": ["0"]}, "charge_states": [{"charge": "0", "formation_energy_eV": {"HSE06": -2.72, "HISS": -2.94, "r²SCAN": -2.91}, "in_HSE06": {"net_spin_moment_mu_B": 0, "atoms": [{"atom": "O209", "bonds_angstrom": {"Si40": 1.616, "Si43": 1.619}, "bond_angles_degrees": [153.7], "iao_charge": -0.91}, {"atom": "Si40", "bonds_angstrom": {"O209": 1.616, "Si46": 2.324, "Si32": 2.331, "Ge25": 2.342}, "bond_angles_degrees": [98.2, 99.4, 111.8, 111.9, 113.6, 119.9], "iao_charge": 0.58, "iao_charge_in_the_clean_stack": 0.02}, {"atom": "Si43", "bonds_angstrom": {"O209": 1.619, "Si56": 2.323, "Si51": 2.333, "Ge35": 2.362}, "bond_angles_degrees": [91.0, 106.8, 110.9, 112.2, 116.3, 117.2], "iao_charge": 0.58, "iao_charge_in_the_clean_stack": 0.02}], "new_bonds_angstrom": {"Si40–O209": 1.62, "Si43–O209": 1.62}, "broken_bonds_angstrom": {"Si40–Si43": 3.15}, "largest_move_of_a_host_atom_angstrom": {"within 5 Å": 0.42, "beyond": 0.11}, "included_correction_for_periodic_images_eV": 0.0, "near_atoms_angstrom": {"O209": [0.0, 0.0, 0.0], "Si40": [-0.63, 1.07, -1.03], "Si43": [1.23, -0.71, 0.78], "Si56": [-0.26, -1.99, 2.03], "Si46": [-1.78, 2.38, 0.52], "Si32": [-1.81, -0.38, -2.42], "Ge35": [2.52, -1.84, -0.84], "Si51": [2.48, 0.87, 1.96], "Ge25": [1.02, 2.25, -2.19], "Ge39": [-3.0, -1.75, -0.85], "Si48": [-1.64, -3.18, 0.54], "Si64": [-1.63, -0.49, 3.22], "Si55": [-3.02, 0.89, 1.88], "Ge27": [1.03, -3.18, -2.22], "Si24": [-0.3, -1.78, -3.61], "Ge57": [1.03, 2.21, 3.29], "Si54": [-0.33, 3.62, 1.91]}}, "change of HSE06's formation energy in a cell of twice the area, eV": 0.18, "higher_forms_without_the_electronic_search": {"r²SCAN": [{"net_spin_moment_mu_B": 0, "new_bonds_angstrom": {"Si43–O209": 1.62, "Si56–O209": 1.62}, "broken_bonds_angstrom": {"Si43–Si56": 3.13}}, {"eV_higher": 0.84, "net_spin_moment_mu_B": 0, "new_bonds_angstrom": {"Si56–O209": 1.61, "Ge59–O209": 1.78}, "broken_bonds_angstrom": {"Si56–Ge59": 3.23}}]}}], "to_add_to_HSE06's_formation_energies_eV": {"with O from amorphous SiO₂ that is in equilibrium with the element Si": 4.29}, "charges_tried_and_not_held": {"HSE06": {"+1": "a hole lay in the stack's own filled states, wholly or in part"}, "r²SCAN": {"+1": "a hole lay in the stack's own filled states, wholly or in part"}}, "agreement_of_the_functionals": {"formation_energies_of_one_sign": "1 of 1"}, "run_times": ["r²SCAN relaxation in our DFT code, 11 runs (208 to 209 atoms): 37 to 366 s each on 16 vCPUs (AMD EPYC, AMD EPYC 9755, Intel Xeon, Intel Xeon 6975P-C).", "search of the defect's forms with the learned potential PET-MAD, 2 runs (209 atoms): 294 to 354 s each on 16 vCPUs (AMD EPYC).", "r²SCAN single point with a search for lower states in our DFT code, 2 runs (208 to 209 atoms): 97 to 260 s each on 16 vCPUs (AMD EPYC, Intel Xeon).", "r²SCAN rough single points on the proposed forms in our DFT code, 5 runs (209 atoms): 39 to 155 s each on 16 vCPUs (AMD EPYC, Intel Xeon, Intel Xeon 6975P-C).", "relaxations with a learned potential, and not DFT, 2 runs (209 atoms): 6 to 7 s each on one shared H100.", "HSE06 relaxation in our DFT code, 3 runs (208 to 209 atoms): 170 to 625 s each on 16 vCPUs (AMD EPYC).", "HSE06 single point with a search for lower states in our DFT code (208 atoms): 34 s on one H100.", "HSE06 single point with a search for lower states in our DFT code (209 atoms): 480 s on 32 vCPUs (AMD EPYC).", "HISS single point with a search for lower states in our DFT code (209 atoms): 588 s on 32 vCPUs (Intel Xeon).", "HISS single point with a search for lower states in our DFT code (208 atoms): 58 s on one H200.", "TASK single point with a search for lower states in our DFT code, 2 runs (208 to 209 atoms): 91 to 110 s each on 16 vCPUs (AMD EPYC).", "HSE06 relaxation in our DFT code (416 atoms): 40 s on one H200.", "HSE06 relaxation in our DFT code (417 atoms): 695 s on 32 vCPUs (AMD EPYC)."]}